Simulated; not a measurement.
{"formula": "MgFeRh2", "space_group": "Fm-3m", "property": "magnetic moments under pressure", "method": {"name": "r²SCAN, from cells of slightly less and more volume with the shape and atoms relaxed, at 0 K", "program": "dft", "known_error": "In our tests of r²SCAN on three strongly magnetic metals, the net moment's fall with pressure was within 12% of the measured one in two of them, but three times too small in YFe₂, and in 29 crystals whose d ln m/d ln V was 1 or more, another meta-GGA found no magnetic order in half, and typically differed by a factor of two in the rest."}, "notes": ["The remaining notes are on the crystal's structure and ground state.", "r²SCAN puts the magnetic metals Cr, Fe and Co too low in energy beside many of their compounds, so one that has been made can seem unstable, most of all where that element is among its competing phases.", "r²SCAN can give a metal moments that are too large, or that the real one lacks, and can choose the wrong order."], "structure": {"cell": {"a": 6.053}, "sites": [["Mg", "4a", 0, 0, 0], ["Fe", "4b", 0.5, 0.5, 0.5], ["Rh", "8c", 0.25, 0.25, 0.25]], "relaxed_in": "r²SCAN", "starting_structure": "a calculated one from the Open Quantum Materials Database"}, "values": {"log_moment_slope_with_log_volume": 0.44, "hydrostatic_bulk_modulus_GPa": 171}, "ground_state": {"method": "r²SCAN", "program": "dft", "energy_above_hull_meV_per_atom": 14, "magnetic_order": "ferromagnetic"}, "notes_on_the_results": {"notes": ["With 2% less and more volume (steps of 0.02 in ln V), and the shape and atoms relaxed, in the same magnetic order, the pressure changes by +3.58 and −3.26 GPa, which is a bulk modulus of 171 GPa.", "The integral of the spin density's size, which is 1.28 μB per atom, changes by −0.89% when squeezed and by +0.88% when stretched, so d ln m/d ln V is 0.44. The net moment changes by −0.030 and +0.031 μB per formula unit.", "The remaining notes are on the crystal's structure and ground state.", "The crystal lies 14 meV per atom above another structure of this formula, one from OQMD in space group P4/mmm."]}, "run_times": {"this_property": ["r²SCAN relaxation in a fixed cell, 3 runs (4 atoms, 16×16×16 k-mesh, spin-polarised, 1 step): 8 to 12 s each on 16 vCPUs, summing to 30 s."]}}